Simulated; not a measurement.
{"formula": "SrSi7P10", "space_group": "P1", "property": "point defect", "of": {"defect": "Co on Sr's site"}, "method": {"name": "HSE06 supercell at one k-point, with the atoms held where r²SCAN left them after a search in PBEsol, and corrected for its size", "program": "VASP 6.6.1, with our DFT code for the band gap and the permittivities, and pydefect 0.10.1 for the correction", "known_error": "Twelve levels of V to Ni in five semiconductors, none an oxide or halide, lay 0.2 eV too near the valence band on average and up to 0.75."}, "notes": ["Charges from +3 to −1 were calculated, in a supercell of 54 atoms whose images lie 9.5 Å apart. There, at one mean-value k-point, away from Γ, VASP relaxed 24 defect structures with PBEsol, and then, with r²SCAN, the best at each charge that the defect held. A relaxation stops, often at its first step in the second functional, once it is predicted to gain under 4 meV more in the first or 8 meV in the second, and that gain is counted. One that runs out of steps may have up to 50 meV left. The size correction (after Kumagai and Oba) uses a static permittivity of 14.8 to 19.0 by axis."], "caution": "Some of these results are doubtful; see the notes after them.", "values": {"host_band_gap_eV": 1.36, "stable_charges": [2, 1, 0, -1], "transition_levels": [{"charges": "+2/+1", "above_valence_band_eV": 0.17, "below_conduction_band_eV": 1.19}, {"charges": "+1/0", "above_valence_band_eV": 0.26, "below_conduction_band_eV": 1.1}, {"charges": "0/-1", "above_valence_band_eV": 0.78, "below_conduction_band_eV": 0.58}]}, "structure": {"cell": {"a": 6.185, "b": 8.095, "c": 8.193, "alpha": 106.77, "beta": 99.14, "gamma": 105.19}, "sites": [["Sr", "1a", -0.0001, 0.0031, 0.0009], ["Si", "1a", 0.0431, 0.8233, 0.4481], ["Si", "1a", 0.2342, 0.5837, 0.0865], ["Si", "1a", 0.4197, 0.2963, 0.7406], ["Si", "1a", 0.4875, 0.6384, 0.5226], ["Si", "1a", 0.5702, 0.0096, 0.363], ["Si", "1a", 0.6662, 0.3803, 0.1713], ["Si", "1a", 0.9501, 0.4617, 0.6196], ["P", "1a", 0.1027, 0.3513, 0.8182], ["P", "1a", 0.2136, 0.7252, 0.6468], ["P", "1a", 0.28, 0.092, 0.4569], ["P", "1a", 0.3508, 0.4269, 0.2509], ["P", "1a", 0.443, 0.8462, 0.081], ["P", "1a", 0.5452, 0.1608, 0.9139], ["P", "1a", 0.6722, 0.5546, 0.7285], ["P", "1a", 0.7579, 0.9046, 0.5586], ["P", "1a", 0.8392, 0.2518, 0.3473], ["P", "1a", 0.9161, 0.6389, 0.1644]], "relaxed_in": "r²SCAN", "starting_structure": "a calculated one from the Open Quantum Materials Database"}, "ground_state": {"method": "r²SCAN", "program": "our DFT code", "energy_above_hull_meV_per_atom": 0, "magnetic_order": "none"}, "notes_on_the_results": {"notes": ["VASP then ran HSE06 on four of the defect's structures and on the perfect cell, with the atoms held. Those are the states that were stable in r²SCAN or might become so, and the hybrid hasn't tested any other charge. The valence-band top is the perfect cell's highest level, moved by r²SCAN's step from its k-point to the true top, and the gap of 1.4 eV is HSE06's by our DFT code.", "As the Fermi level rises through the gap, the defect's charge goes from +2 to +1, then 0, then −1. (+2/+1) lies 0.17 eV above the valence-band top and 1.19 eV below the conduction-band bottom. (+1/0) lies 0.26 eV above the valence-band top and 1.10 eV below the conduction-band bottom. (0/−1) lies 0.78 eV above the valence-band top and 0.58 eV below the conduction-band bottom.", "Counting from the valence-band top, the study from r²SCAN's energies, in the same gap, has (+2/+1) at 0.08 eV; (+1/0) at 0.32 eV; (0/−1) at 0.91 eV.", "At a charge of +1, with two unpaired electrons and 66% of the atoms' spin on one Co, it has 5 P at 2.33 to 2.72 Å and 2 Si at 2.45 to 2.52 Å, where Sr had 12 P at 3.36 to 3.77 Å (of which 8 P are now 4.04 to 5.51 Å away), and lies 2.4 Å off the site. At a charge of 0, with one unpaired electron and 85% of the atoms' spin on one Co, it has 5 P at 2.33 to 2.78 Å and 2 Si at 2.46 to 2.53 Å, where Sr had 12 P at 3.36 to 3.77 Å (of which 8 P are now 4.03 to 5.45 Å away), and lies 2.3 Å off the site. At a charge of +2, with one unpaired electron and 85% of the atoms' spin on one Co, it has 5 P at 2.35 to 2.77 Å and 2 Si at 2.45 to 2.55 Å, where Sr had 12 P at 3.36 to 3.77 Å (of which 8 P are now 3.99 to 5.50 Å away), and lies 2.3 Å off the site, and one P atom has moved 1.0 Å off its site. At a charge of −1, with two unpaired electrons and 95% of the atoms' spin on one Co, it has 5 P at 2.38 to 2.67 Å and 2 Si at 2.40 to 2.45 Å, where Sr had 12 P at 3.36 to 3.77 Å (of which 8 P are now 4.06 to 5.49 Å away), and lies 2.4 Å off the site.", "At a charge of −1 at least one starting structure didn't settle, or rearranged the whole cell, and is left out. Where Co has a partly filled d or f shell, its levels are less sure, since its structures and spins are r²SCAN's, and a hybrid too can misplace such a shell. That near the valence-band top, and at so high a charge, (+2/+1) may not lie in the gap at all, given the error of the correction for the cell's size.", "At a charge of +1, 0, +2 and −1 it has moved so far that it is really an interstitial beside a vacancy. Places off the site weren't searched at a charge of +1, and so small an ion may lie lower at one. Only the nearest neighbours are listed, so longer bonds may be left out.", "The charge +1 is stable by only 0.04 eV, which is within this method's error, so it may not be stable at all.", "The remaining notes are on the crystal's structure and ground state.", "At its size, the gap in r²SCAN is typically 20 to 40% too narrow, by our tests, and can be under half the real one."]}, "run_times": {"this_property": ["Our DFT code, r²SCAN single point (18 atoms, 36 k-points): 31 s on 4 vCPUs (AMD EPYC).", "Our DFT code, HSE06 single point with band energies (18 atoms, 45 k-points, bands at 5 k-points): 3.4 min on 32 vCPUs (AMD EPYC).", "Our DFT code, r²SCAN single point with band energies (18 atoms, 60 k-points, bands at 4 k-points): 13 s on 16 vCPUs (AMD EPYC).", "Our DFT code, r²SCAN DFPT Γ-point phonons, permittivity and Born charges with their ground state (18 atoms, 80 k-points, further k-points of its own for the field's response): 3.3 min on 16 vCPUs (AMD EPYC).", "pydefect, finite-size charge corrections, 30 runs: 2 to 3 s each on 4 vCPUs, summing to 71 s.", "Its runs, timed or not, include those on the perfect crystal, and the semilocal search for the defect's structures."]}}